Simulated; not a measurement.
{"formula": "C14H18F2N6O6", "space_group": "P-1", "property": "band gap under pressure", "method": {"name": "r²SCAN+rVV10, from cells of slightly less and more volume with the shape and atoms relaxed, at 0 K", "program": "dft", "known_error": "In our tests of r²SCAN on nine mostly stiff crystals without moments, the gap's dE/d ln V was on average 1.0 eV from the measured one and its dE/dP 7 meV per GPa, though a soft crystal's error per GPa can be many times that."}, "notes": ["Its molecules, chains or layers are only weakly bound to one another, so the modulus, and any slope per GPa, is rough.", "The remaining notes are on the crystal's structure and ground state.", "In a crystal of molecules, the gap in r²SCAN+rVV10 was typically 35 to 45% narrower than by G₀W₀ in our tests."], "caution": "Some of these results are doubtful; see the notes after them.", "structure": {"cell": {"a": 5.125, "b": 6.499, "c": 12.672, "alpha": 86.97, "beta": 81.31, "gamma": 74.12}, "sites": [["C", "2i", -0.0028, 0.2786, 0.2797], ["C", "2i", 0.0099, 0.7837, 0.1595], ["C", "2i", 0.1131, 0.1933, 0.4823], ["C", "2i", 0.1951, 0.6302, 0.6311], ["C", "2i", 0.2176, 0.7471, 0.0604], ["C", "2i", 0.2418, 0.1457, 0.2944], ["C", "2i", 0.3781, 0.5119, 0.0439], ["H", "2i", -0.0083, 0.7682, 0.3152], ["H", "2i", 0.1138, 0.8098, -0.0081], ["H", "2i", 0.3631, 0.8397, 0.0683], ["H", "2i", 0.2433, 0.4201, 0.0233], ["H", "2i", 0.3994, 0.0684, 0.231], ["H", "2i", 0.4202, 0.5663, 0.4177], ["H", "2i", 0.4858, 0.0052, 0.4089], ["H", "2i", 0.48, 0.453, 0.7195], ["H", "2i", 0.5497, 0.5573, 0.8818], ["O", "2i", 0.1253, 0.7253, 0.2475], ["O", "2i", 0.1848, 0.149, 0.5737], ["O", "2i", 0.236, 0.1395, 0.8389], ["N", "2i", 0.1332, 0.6775, 0.532], ["N", "2i", 0.2967, 0.1029, 0.3958], ["N", "2i", 0.4357, 0.4996, 0.6456], ["F", "2i", 0.0726, 0.6715, 0.8188]], "relaxed_in": "r²SCAN+rVV10", "starting_structure": "a measured one from the Crystallography Open Database"}, "values": {"gap_slope_with_pressure_meV_per_GPa": -33.3, "gap_slope_with_log_volume_eV": 0.48, "least_direct_gap_slope_with_log_volume_eV": 0.51, "hydrostatic_bulk_modulus_GPa": 14.5}, "ground_state": {"method": "r²SCAN+rVV10", "program": "dft", "energy_above_hull_meV_per_atom": 184, "band_gap_eV": 3.66, "magnetic_order": "none"}, "notes_on_the_results": {"notes": ["With 2% less and more volume (steps of 0.02 in ln V), and the shape and atoms relaxed, the pressure changes by +0.32 and −0.26 GPa, which is a bulk modulus of 14.5 GPa. Each 1% of volume changes a by 0.38%, b by 0.50% and c by 0.24%, and the angles too.", "The r²SCAN+rVV10 gap changes by −10 meV when squeezed and by +10 meV when stretched, so dE/d ln V is 0.48 eV and dE/dP is −33.3 meV per GPa.", "The least direct gap changes by −10 meV when squeezed and by +10 meV when stretched, so its dE/d ln V is 0.51 eV and its dE/dP is −34.9 meV per GPa.", "A slope of under 1 eV in the volume is within the method's error, so even its sign is unsure.", "The remaining notes are on the crystal's structure and ground state.", "Its volume ends 5% smaller than in the measured structure from which it began. The calculation leaves out thermal and zero-point expansion."]}, "run_times": {"this_property": ["r²SCAN+rVV10 relaxation in a fixed cell, 11 runs (46 atoms, 120 k-points): from 38 s (1 step) to 4.0 min (9 steps) on 16 vCPUs, summing to 17 min.", "r²SCAN+rVV10 single point with band energies, 3 runs (46 atoms, 24 k-points): from 14 s (bands at 55 k-points) to 22 s (bands at 71 k-points) on 16 vCPUs (Intel Xeon), summing to 53 s.", "Together these used 4.7 vCPU-hours."]}}